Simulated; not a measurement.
{"formula": "NaLi2ZnF6", "space_group": "C2/c", "property": "electric field gradients and quadrupole couplings", "method": {"name": "r²SCAN", "program": "dft", "known_error": "In our tests on 74 crystals, none a known magnet or with a U, 83 quadrupole couplings lay typically 10% from the measured ones, but small ones can be far off, and in four salts with nearly degenerate d orbitals Fe's Mössbauer splittings were mostly 1.6 to 3 times too large."}, "notes": ["The gradients are for atoms at rest. Vzz is the tensor's principal value of largest size. A coupling is the size of eQVzz/h, for the isotope's tabulated quadrupole moment Q (Stone, IAEA, INDC(NDS)-0833, 2021). A site's number counts its element's sites in the structure's order.", "The gradients are those of the magnetic state, whose order, uneven filling of the orbitals or slight distortion can give a site a gradient or an asymmetry that the structure's symmetry forbids. Where it makes a site's atoms differ, the largest is given. An NQR line leaves out the hyperfine field of that order, which would split it.", "The remaining notes are on the crystal's structure and ground state.", "r²SCAN can choose the wrong magnetic order, or give one to a crystal that really has none."], "caution": "The crystal's structure or ground state is in some doubt; see the notes after the results.", "values": {"sites": {"Na": {"Vzz_1e21_V_per_m2": 0.89, "asymmetry": 0.15, "Vzz_axis": "at 81° to its shortest bond (to F)", "isotope": "23Na", "quadrupole_coupling_size_MHz": 2.24, "highest_NQR_line_MHz": 1.13}, "Li": {"Vzz_1e21_V_per_m2": 0.096, "asymmetry": 0.28, "isotope": "7Li", "quadrupole_coupling_size_MHz": 0.093, "highest_NQR_line_MHz": 0.047}, "Zn": {"Vzz_1e21_V_per_m2": 11.5, "asymmetry": 0.02, "isotope": "67Zn", "quadrupole_coupling_size_MHz": 34.0, "highest_NQR_line_MHz": 10.2}, "F1": {"Vzz_1e21_V_per_m2": 18.7, "asymmetry": 0.12}, "F2": {"Vzz_1e21_V_per_m2": 8.13, "asymmetry": 0.13}, "F3": {"Vzz_1e21_V_per_m2": 9.61, "asymmetry": 0.35}}}, "structure": {"cell": {"a": 9.321, "b": 9.331, "c": 5.355, "beta": 99.02}, "sites": [["Na", "4e", 0, 0.0841, 0.25], ["Li", "8f", 0.1817, 0.4131, 0.3102], ["Zn", "4e", 0, 0.7252, 0.25], ["F", "8f", 0.1039, 0.2704, 0.0733], ["F", "8f", 0.1199, 0.113, 0.6427], ["F", "8f", 0.1324, 0.4165, 0.6372]], "relaxed_in": "r²SCAN", "starting_structure": "a calculated one from the Alexandria database"}, "ground_state": {"method": "r²SCAN", "program": "dft", "energy_above_hull_meV_per_atom": 44, "magnetic_order": "ferromagnetic", "kind_of_order_is_decided_in_this_method": false}, "notes_on_the_results": {"notes": ["The remaining notes are on the crystal's structure and ground state.", "The magnetic order is undecided, since the lowest states are too close to rank with confidence.", "The gap depends on the order: in r²SCAN and on the same k-points, another state, with opposed spins and no net moment, has a gap of 0.25 eV.", "In r²SCAN, a gap as narrow as this crystal's is often half the real one, or less."]}, "run_times": {"this_property": ["r²SCAN single point with electric field gradients, 2 runs (20 atoms, spin-polarised): 70 s (405 k-points) and 95 s (882 k-points) on 16 vCPUs (Intel Xeon)."]}}